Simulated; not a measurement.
{"series": "A film of wurtzite Al₀.₆₇Sc₀.₃₃N (0001), 8 cation planes thick, at the polar bulk's lattice, between two like electrodes, with 1/3 O added for each outermost cation at the top face", "what_changes": "both electrodes", "about": "These values are gathered from the members' own records, and the series may have further members that aren't given here. A pair of members is compared in the methods that have both. The methods disagree on it if two put it in opposite orders, each by more than any stated margin, and it's otherwise too close to tell if one is within that margin. Signs are counted likewise. A percentage is null where the mean size is within the margin. Agreement between methods doesn't show that they're right.", "quantities": [{"quantity": "the electron barrier at the top electrode, with the polarisation pointing towards it, with HSE06's band edges, in eV", "methods_and_checks": ["Each is a shorted, periodic stack at 0 K, relaxed in r²SCAN+rVV10 in VASP from one domain, with interfaces that the learned potential PET-MAD proposed. The other methods are single points on that structure. The electrodes are strained onto the film, by amounts and in cells that can differ between members. An alloy is one ordered arrangement. A stack with an electrode of pure Fe, Co or Ni has collinear spin, and any other has no spin, even if it's magnetic. A barrier is the distance from the Fermi level to the film's band edge, extrapolated to its outermost cations along the straight line of the electrostatic potential at its middle's atoms, whose slope is the field. In a polar (001) fluorite that line is fitted with a tail from each face, which falls to 31% a plane, so its field is the one that the middle would have without the faces' distortions. The values with HSE06's edges are r²SCAN+rVV10's, moved by HSE06's shift of the edge in the film's bulk, so for one bulk their changes are r²SCAN+rVV10's own. These ideal interfaces miss our marks against measured ones, which are rough, oxidised and full of defects. Our 52 barriers with HSE06's edges are a mean of 0.6 eV (28%) off, counting three that we couldn't calculate as wholly wrong, and their changes between electrodes 0.47 eV (94%), with 71% of signs right. In GaN the Fermi level always came out too near the valence band, by up to 1.2 eV. In our own tests, HSE06 in the whole stack differed from its edges alone by a mean of 0.15 eV, and by up to 0.7 (25%). An electrode twice as thick moved two stacks' barriers by up to 0.07 eV (3%), and Quantum ESPRESSO matched VASP's PBEsol barriers to a mean of 0.01 eV (under 1%). Faces of nearly the same energy can have very different barriers, and the search can miss a lower one. Between HfO₂, Hf₀.₅Zr₀.₅O₂ and ZrO₂ on one electrode, beyond the usual shift between those films, 30% of the barriers differed by over 0.25 eV (14% of their mean), and the worst by 2.5 eV, which can reverse the change on switching. So such a difference may come from the face that was found, and not from the film or electrode."], "members": [{"member": "Al(111)", "note": "Its cell has 28 Å², with an electrode strained by up to 1%. It has doubts on a distorted electrode.", "HSE06's edges on r²SCAN+rVV10's line-up": 1.11}, {"member": "Mo(110)", "note": "Its cell has 83 Å², with an electrode strained by up to 4%. ", "HSE06's edges on r²SCAN+rVV10's line-up": 1.59}, {"member": "Pt(111)", "note": "Its cell has 28 Å², with an electrode strained by up to 2%. ", "HSE06's edges on r²SCAN+rVV10's line-up": 1.27}, {"member": "Ti-ended TiN(111)", "note": "Its cell has 28 Å², with an electrode strained by up to 6%. The film is reconstructed at the face that the polarisation points away from, which can move a barrier by several tenths of an eV. It has doubts on spin. ", "HSE06's edges on r²SCAN+rVV10's line-up": 1.92}]}, {"quantity": "the electron barrier at the top electrode, with the polarisation pointing towards it, in eV", "methods_and_checks": ["Each is a shorted, periodic stack at 0 K, relaxed in r²SCAN+rVV10 in VASP from one domain, with interfaces that the learned potential PET-MAD proposed. The other methods are single points on that structure. The electrodes are strained onto the film, by amounts and in cells that can differ between members. An alloy is one ordered arrangement. A stack with an electrode of pure Fe, Co or Ni has collinear spin, and any other has no spin, even if it's magnetic. A barrier is the distance from the Fermi level to the film's band edge, extrapolated to its outermost cations along the straight line of the electrostatic potential at its middle's atoms, whose slope is the field. In a polar (001) fluorite that line is fitted with a tail from each face, which falls to 31% a plane, so its field is the one that the middle would have without the faces' distortions. These ideal interfaces miss our marks against measured ones, which are rough, oxidised and full of defects. Our 52 barriers with HSE06's edges are a mean of 0.6 eV (28%) off, counting three that we couldn't calculate as wholly wrong, and their changes between electrodes 0.47 eV (94%), with 71% of signs right. In GaN the Fermi level always came out too near the valence band, by up to 1.2 eV. In our own tests, HSE06 in the whole stack differed from its edges alone by a mean of 0.15 eV, and by up to 0.7 (25%). An electrode twice as thick moved two stacks' barriers by up to 0.07 eV (3%), and Quantum ESPRESSO matched VASP's PBEsol barriers to a mean of 0.01 eV (under 1%). Faces of nearly the same energy can have very different barriers, and the search can miss a lower one. Between HfO₂, Hf₀.₅Zr₀.₅O₂ and ZrO₂ on one electrode, beyond the usual shift between those films, 30% of the barriers differed by over 0.25 eV (14% of their mean), and the worst by 2.5 eV, which can reverse the change on switching. So such a difference may come from the face that was found, and not from the film or electrode."], "members": [{"member": "Al(111)", "note": "Its cell has 28 Å², with an electrode strained by up to 1%. It has doubts on a distorted electrode.", "r²SCAN+rVV10": 0.77, "PBEsol": 0.56, "LDA": 0.5, "RPBE": 0.67, "TASK": 1.07}, {"member": "Mo(110)", "note": "Its cell has 83 Å², with an electrode strained by up to 4%. ", "r²SCAN+rVV10": 1.25, "PBEsol": 0.99, "LDA": 0.93, "RPBE": 1.1, "TASK": 1.6}, {"member": "Pt(111)", "note": "Its cell has 28 Å², with an electrode strained by up to 2%. ", "r²SCAN+rVV10": 0.93, "PBEsol": 0.72, "LDA": 0.67, "RPBE": 0.8, "TASK": 1.3}, {"member": "Ti-ended TiN(111)", "note": "Its cell has 28 Å², with an electrode strained by up to 6%. The film is reconstructed at the face that the polarisation points away from, which can move a barrier by several tenths of an eV. It has doubts on spin. ", "r²SCAN+rVV10": 1.58, "PBEsol": 1.3, "LDA": 1.24, "RPBE": 1.41, "TASK": 1.92}], "agreement": {"margin": 0.05, "all methods": {"on_each_member's_sign": {"agree": 4, "disagree": 0}, "on_each_pair's_order": {"agree": 6, "disagree": 0}}, "PBEsol against r²SCAN+rVV10": {"on_each_member's_sign": {"agree": 4, "disagree": 0}, "on_each_pair's_order": {"agree": 6, "disagree": 0}, "mean_difference": -0.24, "mean_absolute_difference_as_percent_of_the_mean_size": 21.2, "mean_absolute_difference_in_changes_between_members_as_percent_of_their_mean_size": 9.5}, "LDA against r²SCAN+rVV10": {"on_each_member's_sign": {"agree": 4, "disagree": 0}, "on_each_pair's_order": {"agree": 6, "disagree": 0}, "mean_difference": -0.297, "mean_absolute_difference_as_percent_of_the_mean_size": 26.3, "mean_absolute_difference_in_changes_between_members_as_percent_of_their_mean_size": 10.5}, "RPBE against r²SCAN+rVV10": {"on_each_member's_sign": {"agree": 4, "disagree": 0}, "on_each_pair's_order": {"agree": 6, "disagree": 0}, "mean_difference": -0.138, "mean_absolute_difference_as_percent_of_the_mean_size": 12.1, "mean_absolute_difference_in_changes_between_members_as_percent_of_their_mean_size": 8.4}, "TASK against r²SCAN+rVV10": {"on_each_member's_sign": {"agree": 4, "disagree": 0}, "on_each_pair's_order": {"agree": 6, "disagree": 0}, "mean_difference": 0.34, "mean_absolute_difference_as_percent_of_the_mean_size": 30.0, "mean_absolute_difference_in_changes_between_members_as_percent_of_their_mean_size": 8.0}}}, {"quantity": "the electron barrier at the top electrode, with the polarisation pointing away from it, with HSE06's band edges, in eV", "methods_and_checks": ["Each is a shorted, periodic stack at 0 K, relaxed in r²SCAN+rVV10 in VASP from one domain, with interfaces that the learned potential PET-MAD proposed. The other methods are single points on that structure. The electrodes are strained onto the film, by amounts and in cells that can differ between members. An alloy is one ordered arrangement. A stack with an electrode of pure Fe, Co or Ni has collinear spin, and any other has no spin, even if it's magnetic. A barrier is the distance from the Fermi level to the film's band edge, extrapolated to its outermost cations along the straight line of the electrostatic potential at its middle's atoms, whose slope is the field. In a polar (001) fluorite that line is fitted with a tail from each face, which falls to 31% a plane, so its field is the one that the middle would have without the faces' distortions. The values with HSE06's edges are r²SCAN+rVV10's, moved by HSE06's shift of the edge in the film's bulk, so for one bulk their changes are r²SCAN+rVV10's own. These ideal interfaces miss our marks against measured ones, which are rough, oxidised and full of defects. Our 52 barriers with HSE06's edges are a mean of 0.6 eV (28%) off, counting three that we couldn't calculate as wholly wrong, and their changes between electrodes 0.47 eV (94%), with 71% of signs right. In GaN the Fermi level always came out too near the valence band, by up to 1.2 eV. In our own tests, HSE06 in the whole stack differed from its edges alone by a mean of 0.15 eV, and by up to 0.7 (25%). An electrode twice as thick moved two stacks' barriers by up to 0.07 eV (3%), and Quantum ESPRESSO matched VASP's PBEsol barriers to a mean of 0.01 eV (under 1%). Faces of nearly the same energy can have very different barriers, and the search can miss a lower one. Between HfO₂, Hf₀.₅Zr₀.₅O₂ and ZrO₂ on one electrode, beyond the usual shift between those films, 30% of the barriers differed by over 0.25 eV (14% of their mean), and the worst by 2.5 eV, which can reverse the change on switching. So such a difference may come from the face that was found, and not from the film or electrode."], "members": [{"member": "Al(111)", "note": "Its cell has 28 Å², with an electrode strained by up to 1%. It has doubts on a distorted electrode.", "HSE06's edges on r²SCAN+rVV10's line-up": 2.25}, {"member": "Mo(110)", "note": "Its cell has 83 Å², with an electrode strained by up to 4%. ", "HSE06's edges on r²SCAN+rVV10's line-up": 1.74}, {"member": "Pt(111)", "note": "Its cell has 28 Å², with an electrode strained by up to 2%. ", "HSE06's edges on r²SCAN+rVV10's line-up": 1.85}, {"member": "Ti-ended TiN(111)", "note": "Its cell has 28 Å², with an electrode strained by up to 6%. The film is reconstructed at the face that the polarisation points away from, which can move a barrier by several tenths of an eV. It has doubts on spin. ", "HSE06's edges on r²SCAN+rVV10's line-up": 0.12}]}, {"quantity": "the electron barrier at the top electrode, with the polarisation pointing away from it, in eV", "methods_and_checks": ["Each is a shorted, periodic stack at 0 K, relaxed in r²SCAN+rVV10 in VASP from one domain, with interfaces that the learned potential PET-MAD proposed. The other methods are single points on that structure. The electrodes are strained onto the film, by amounts and in cells that can differ between members. An alloy is one ordered arrangement. A stack with an electrode of pure Fe, Co or Ni has collinear spin, and any other has no spin, even if it's magnetic. A barrier is the distance from the Fermi level to the film's band edge, extrapolated to its outermost cations along the straight line of the electrostatic potential at its middle's atoms, whose slope is the field. In a polar (001) fluorite that line is fitted with a tail from each face, which falls to 31% a plane, so its field is the one that the middle would have without the faces' distortions. These ideal interfaces miss our marks against measured ones, which are rough, oxidised and full of defects. Our 52 barriers with HSE06's edges are a mean of 0.6 eV (28%) off, counting three that we couldn't calculate as wholly wrong, and their changes between electrodes 0.47 eV (94%), with 71% of signs right. In GaN the Fermi level always came out too near the valence band, by up to 1.2 eV. In our own tests, HSE06 in the whole stack differed from its edges alone by a mean of 0.15 eV, and by up to 0.7 (25%). An electrode twice as thick moved two stacks' barriers by up to 0.07 eV (3%), and Quantum ESPRESSO matched VASP's PBEsol barriers to a mean of 0.01 eV (under 1%). Faces of nearly the same energy can have very different barriers, and the search can miss a lower one. Between HfO₂, Hf₀.₅Zr₀.₅O₂ and ZrO₂ on one electrode, beyond the usual shift between those films, 30% of the barriers differed by over 0.25 eV (14% of their mean), and the worst by 2.5 eV, which can reverse the change on switching. So such a difference may come from the face that was found, and not from the film or electrode."], "members": [{"member": "Al(111)", "note": "Its cell has 28 Å², with an electrode strained by up to 1%. It has doubts on a distorted electrode.", "r²SCAN+rVV10": 1.91, "PBEsol": 1.54, "LDA": 1.47, "RPBE": 1.71, "TASK": 2.43}, {"member": "Mo(110)", "note": "Its cell has 83 Å², with an electrode strained by up to 4%. ", "r²SCAN+rVV10": 1.4, "PBEsol": 1.13, "LDA": 1.09, "RPBE": 1.24, "TASK": 1.8}, {"member": "Pt(111)", "note": "Its cell has 28 Å², with an electrode strained by up to 2%. ", "r²SCAN+rVV10": 1.51, "PBEsol": 1.26, "LDA": 1.22, "RPBE": 1.35, "TASK": 1.93}, {"member": "Ti-ended TiN(111)", "note": "Its cell has 28 Å², with an electrode strained by up to 6%. The film is reconstructed at the face that the polarisation points away from, which can move a barrier by several tenths of an eV. It has doubts on spin. ", "r²SCAN+rVV10": -0.22, "PBEsol": -0.3, "LDA": -0.33, "RPBE": -0.24, "TASK": -0.09}], "agreement": {"margin": 0.05, "all methods": {"on_each_member's_sign": {"agree": 4, "disagree": 0}, "on_each_pair's_order": {"agree": 6, "disagree": 0}}, "PBEsol against r²SCAN+rVV10": {"on_each_member's_sign": {"agree": 4, "disagree": 0}, "on_each_pair's_order": {"agree": 6, "disagree": 0}, "mean_difference": -0.242, "mean_absolute_difference_as_percent_of_the_mean_size": 19.2, "mean_absolute_difference_in_changes_between_members_as_percent_of_their_mean_size": 13.7}, "LDA against r²SCAN+rVV10": {"on_each_member's_sign": {"agree": 4, "disagree": 0}, "on_each_pair's_order": {"agree": 6, "disagree": 0}, "mean_difference": -0.287, "mean_absolute_difference_as_percent_of_the_mean_size": 22.8, "mean_absolute_difference_in_changes_between_members_as_percent_of_their_mean_size": 15.5}, "RPBE against r²SCAN+rVV10": {"on_each_member's_sign": {"agree": 4, "disagree": 0}, "on_each_pair's_order": {"agree": 6, "disagree": 0}, "mean_difference": -0.135, "mean_absolute_difference_as_percent_of_the_mean_size": 10.7, "mean_absolute_difference_in_changes_between_members_as_percent_of_their_mean_size": 8.3}, "TASK against r²SCAN+rVV10": {"on_each_member's_sign": {"agree": 4, "disagree": 0}, "on_each_pair's_order": {"agree": 6, "disagree": 0}, "mean_difference": 0.368, "mean_absolute_difference_as_percent_of_the_mean_size": 29.2, "mean_absolute_difference_in_changes_between_members_as_percent_of_their_mean_size": 18.3}}}, {"quantity": "the upward polarisation in the film's middle, as a share of the bulk's at the same strain, after relaxing from the upward state", "methods_and_checks": ["Each is a shorted, periodic stack at 0 K, relaxed in r²SCAN+rVV10 in VASP from one domain, with interfaces that the learned potential PET-MAD proposed. The other methods are single points on that structure. The electrodes are strained onto the film, by amounts and in cells that can differ between members. An alloy is one ordered arrangement. A stack with an electrode of pure Fe, Co or Ni has collinear spin, and any other has no spin, even if it's magnetic. The barriers' changes on switching also miss our mark. Eight are a mean of 0.7 eV (130%) from measured ones, which is worse than guessing no change. SrRuO₃'s screening length on BaTiO₃ is 2.1 and 3.4 times two measured ones. An electrode twice as thick moved two stacks' changes by 0.05 eV (14 and 10%). Faces of nearly the same energy can have very different barriers, and the search can miss a lower one. Between HfO₂, Hf₀.₅Zr₀.₅O₂ and ZrO₂ on one electrode, beyond the usual shift between those films, 30% of the barriers differed by over 0.25 eV (14% of their mean), and the worst by 2.5 eV, which can reverse the change on switching. So such a difference may come from the face that was found, and not from the film or electrode."], "members": [{"member": "Al(111)", "note": "Its cell has 28 Å², with an electrode strained by up to 1%. It has doubts on a distorted electrode.", "r²SCAN+rVV10": 1.0}, {"member": "Mo(110)", "note": "Its cell has 83 Å², with an electrode strained by up to 4%. ", "r²SCAN+rVV10": 1.01}, {"member": "Pt(111)", "note": "Its cell has 28 Å², with an electrode strained by up to 2%. ", "r²SCAN+rVV10": 0.95}, {"member": "Ti-ended TiN(111)", "note": "Its cell has 28 Å², with an electrode strained by up to 6%. The film is reconstructed at the face that the polarisation points away from, which can move a barrier by several tenths of an eV. It has doubts on spin. ", "r²SCAN+rVV10": 1.04}]}, {"quantity": "the downward polarisation in the film's middle, as a share of the bulk's at the same strain, after relaxing from the downward state", "methods_and_checks": ["Each is a shorted, periodic stack at 0 K, relaxed in r²SCAN+rVV10 in VASP from one domain, with interfaces that the learned potential PET-MAD proposed. The other methods are single points on that structure. The electrodes are strained onto the film, by amounts and in cells that can differ between members. An alloy is one ordered arrangement. A stack with an electrode of pure Fe, Co or Ni has collinear spin, and any other has no spin, even if it's magnetic. The barriers' changes on switching also miss our mark. Eight are a mean of 0.7 eV (130%) from measured ones, which is worse than guessing no change. SrRuO₃'s screening length on BaTiO₃ is 2.1 and 3.4 times two measured ones. An electrode twice as thick moved two stacks' changes by 0.05 eV (14 and 10%). Faces of nearly the same energy can have very different barriers, and the search can miss a lower one. Between HfO₂, Hf₀.₅Zr₀.₅O₂ and ZrO₂ on one electrode, beyond the usual shift between those films, 30% of the barriers differed by over 0.25 eV (14% of their mean), and the worst by 2.5 eV, which can reverse the change on switching. So such a difference may come from the face that was found, and not from the film or electrode."], "members": [{"member": "Al(111)", "note": "Its cell has 28 Å², with an electrode strained by up to 1%. It has doubts on a distorted electrode.", "r²SCAN+rVV10": 0.94}, {"member": "Mo(110)", "note": "Its cell has 83 Å², with an electrode strained by up to 4%. ", "r²SCAN+rVV10": 1.01}, {"member": "Pt(111)", "note": "Its cell has 28 Å², with an electrode strained by up to 2%. ", "r²SCAN+rVV10": 1.04}, {"member": "Ti-ended TiN(111)", "note": "Its cell has 28 Å², with an electrode strained by up to 6%. The film is reconstructed at the face that the polarisation points away from, which can move a barrier by several tenths of an eV. It has doubts on spin. ", "r²SCAN+rVV10": 1.1}]}, {"quantity": "the top electrode's electron barrier with the polarisation pointing away from it, less that with it pointing towards it, in eV", "methods_and_checks": ["Each is a shorted, periodic stack at 0 K, relaxed in r²SCAN+rVV10 in VASP from one domain, with interfaces that the learned potential PET-MAD proposed. The other methods are single points on that structure. The electrodes are strained onto the film, by amounts and in cells that can differ between members. An alloy is one ordered arrangement. A stack with an electrode of pure Fe, Co or Ni has collinear spin, and any other has no spin, even if it's magnetic. A barrier is the distance from the Fermi level to the film's band edge, extrapolated to its outermost cations along the straight line of the electrostatic potential at its middle's atoms, whose slope is the field. In a polar (001) fluorite that line is fitted with a tail from each face, which falls to 31% a plane, so its field is the one that the middle would have without the faces' distortions. A cubic electrode on a perovskite starts from one registry in both polarities, and otherwise each polarity has its own lowest interfaces. A change in their bonding can outweigh the imperfect screening, and reverse the sign. The barriers' changes on switching also miss our mark. Eight are a mean of 0.7 eV (130%) from measured ones, which is worse than guessing no change. SrRuO₃'s screening length on BaTiO₃ is 2.1 and 3.4 times two measured ones. An electrode twice as thick moved two stacks' changes by 0.05 eV (14 and 10%). Faces of nearly the same energy can have very different barriers, and the search can miss a lower one. Between HfO₂, Hf₀.₅Zr₀.₅O₂ and ZrO₂ on one electrode, beyond the usual shift between those films, 30% of the barriers differed by over 0.25 eV (14% of their mean), and the worst by 2.5 eV, which can reverse the change on switching. So such a difference may come from the face that was found, and not from the film or electrode."], "members": [{"member": "Al(111)", "note": "Its cell has 28 Å², with an electrode strained by up to 1%. It has doubts on a distorted electrode.", "r²SCAN+rVV10": 1.14, "PBEsol": 0.98, "LDA": 0.97, "RPBE": 1.04, "TASK": 1.36}, {"member": "Mo(110)", "note": "Its cell has 83 Å², with an electrode strained by up to 4%. ", "r²SCAN+rVV10": 0.15, "PBEsol": 0.14, "LDA": 0.16, "RPBE": 0.14, "TASK": 0.2}, {"member": "Pt(111)", "note": "Its cell has 28 Å², with an electrode strained by up to 2%. ", "r²SCAN+rVV10": 0.58, "PBEsol": 0.54, "LDA": 0.55, "RPBE": 0.55, "TASK": 0.63}, {"member": "Ti-ended TiN(111)", "note": "Its cell has 28 Å², with an electrode strained by up to 6%. The film is reconstructed at the face that the polarisation points away from, which can move a barrier by several tenths of an eV. It has doubts on spin. ", "r²SCAN+rVV10": -1.8, "PBEsol": -1.59, "LDA": -1.57, "RPBE": -1.65, "TASK": -2.01}], "agreement": {"margin": 0.05, "all methods": {"on_each_member's_sign": {"agree": 4, "disagree": 0}, "on_each_pair's_order": {"agree": 6, "disagree": 0}}, "PBEsol against r²SCAN+rVV10": {"on_each_member's_sign": {"agree": 4, "disagree": 0}, "on_each_pair's_order": {"agree": 6, "disagree": 0}, "mean_difference": 0.0, "mean_absolute_difference_as_percent_of_the_mean_size": 11.4, "mean_absolute_difference_in_changes_between_members_as_percent_of_their_mean_size": 12.3}, "LDA against r²SCAN+rVV10": {"on_each_member's_sign": {"agree": 4, "disagree": 0}, "on_each_pair's_order": {"agree": 6, "disagree": 0}, "mean_difference": 0.01, "mean_absolute_difference_as_percent_of_the_mean_size": 12.0, "mean_absolute_difference_in_changes_between_members_as_percent_of_their_mean_size": 13.4}, "RPBE against r²SCAN+rVV10": {"on_each_member's_sign": {"agree": 4, "disagree": 0}, "on_each_pair's_order": {"agree": 6, "disagree": 0}, "mean_difference": 0.0025, "mean_absolute_difference_as_percent_of_the_mean_size": 7.9, "mean_absolute_difference_in_changes_between_members_as_percent_of_their_mean_size": 8.3}, "TASK against r²SCAN+rVV10": {"on_each_member's_sign": {"agree": 4, "disagree": 0}, "on_each_pair's_order": {"agree": 6, "disagree": 0}, "mean_difference": 0.0275, "mean_absolute_difference_as_percent_of_the_mean_size": 14.4, "mean_absolute_difference_in_changes_between_members_as_percent_of_their_mean_size": 13.9}}}, {"quantity": "the top electrode's effective screening length, in Å", "methods_and_checks": ["Each is a shorted, periodic stack at 0 K, relaxed in r²SCAN+rVV10 in VASP from one domain, with interfaces that the learned potential PET-MAD proposed. The other methods are single points on that structure. The electrodes are strained onto the film, by amounts and in cells that can differ between members. An alloy is one ordered arrangement. A stack with an electrode of pure Fe, Co or Ni has collinear spin, and any other has no spin, even if it's magnetic. A barrier is the distance from the Fermi level to the film's band edge, extrapolated to its outermost cations along the straight line of the electrostatic potential at its middle's atoms, whose slope is the field. In a polar (001) fluorite that line is fitted with a tail from each face, which falls to 31% a plane, so its field is the one that the middle would have without the faces' distortions. The effective screening length is ε₀ times the barrier's change on switching, over the displacement field's. A cubic electrode on a perovskite starts from one registry in both polarities, and otherwise each polarity has its own lowest interfaces. A change in their bonding can outweigh the imperfect screening, and reverse the sign. The barriers' changes on switching also miss our mark. Eight are a mean of 0.7 eV (130%) from measured ones, which is worse than guessing no change. SrRuO₃'s screening length on BaTiO₃ is 2.1 and 3.4 times two measured ones. An electrode twice as thick moved two stacks' changes by 0.05 eV (14 and 10%). Faces of nearly the same energy can have very different barriers, and the search can miss a lower one. Between HfO₂, Hf₀.₅Zr₀.₅O₂ and ZrO₂ on one electrode, beyond the usual shift between those films, 30% of the barriers differed by over 0.25 eV (14% of their mean), and the worst by 2.5 eV, which can reverse the change on switching. So such a difference may come from the face that was found, and not from the film or electrode."], "members": [{"member": "Al(111)", "note": "Its cell has 28 Å², with an electrode strained by up to 1%. It has doubts on a distorted electrode.", "r²SCAN+rVV10": 0.05}, {"member": "Mo(110)", "note": "Its cell has 83 Å², with an electrode strained by up to 4%. ", "r²SCAN+rVV10": 0.006}, {"member": "Pt(111)", "note": "Its cell has 28 Å², with an electrode strained by up to 2%. ", "r²SCAN+rVV10": 0.024}, {"member": "Ti-ended TiN(111)", "note": "Its cell has 28 Å², with an electrode strained by up to 6%. The film is reconstructed at the face that the polarisation points away from, which can move a barrier by several tenths of an eV. It has doubts on spin. ", "r²SCAN+rVV10": -0.067}]}, {"quantity": "the built-in voltage, as the top's electron barrier less the bottom's at no displacement field, in V", "methods_and_checks": ["Each is a shorted, periodic stack at 0 K, relaxed in r²SCAN+rVV10 in VASP from one domain, with interfaces that the learned potential PET-MAD proposed. The other methods are single points on that structure. The electrodes are strained onto the film, by amounts and in cells that can differ between members. An alloy is one ordered arrangement. A stack with an electrode of pure Fe, Co or Ni has collinear spin, and any other has no spin, even if it's magnetic. A barrier is the distance from the Fermi level to the film's band edge, extrapolated to its outermost cations along the straight line of the electrostatic potential at its middle's atoms, whose slope is the field. In a polar (001) fluorite that line is fitted with a tail from each face, which falls to 31% a plane, so its field is the one that the middle would have without the faces' distortions. The four built-in voltages that we checked against measurements were a mean of 1.3 V (about 190%) off, and two had the wrong sign. Faces of nearly the same energy can have very different barriers, and the search can miss a lower one. Between HfO₂, Hf₀.₅Zr₀.₅O₂ and ZrO₂ on one electrode, beyond the usual shift between those films, 30% of the barriers differed by over 0.25 eV (14% of their mean), and the worst by 2.5 eV, which can reverse the change on switching. So such a difference may come from the face that was found, and not from the film or electrode."], "members": [{"member": "Al(111)", "note": "Its cell has 28 Å², with an electrode strained by up to 1%. It has doubts on a distorted electrode.", "r²SCAN+rVV10": 0.4, "PBEsol": 0.37, "LDA": 0.36, "RPBE": 0.39, "TASK": 0.45}, {"member": "Mo(110)", "note": "Its cell has 83 Å², with an electrode strained by up to 4%. ", "r²SCAN+rVV10": 0.14, "PBEsol": 0.12, "LDA": 0.11, "RPBE": 0.13, "TASK": 0.16}, {"member": "Pt(111)", "note": "Its cell has 28 Å², with an electrode strained by up to 2%. ", "r²SCAN+rVV10": -0.72, "PBEsol": -0.64, "LDA": -0.64, "RPBE": -0.65, "TASK": -0.82}, {"member": "Ti-ended TiN(111)", "note": "Its cell has 28 Å², with an electrode strained by up to 6%. The film is reconstructed at the face that the polarisation points away from, which can move a barrier by several tenths of an eV. It has doubts on spin. ", "r²SCAN+rVV10": -0.49, "PBEsol": -0.47, "LDA": -0.48, "RPBE": -0.48, "TASK": -0.54}], "agreement": {"margin": 0.05, "all methods": {"on_each_member's_sign": {"agree": 4, "disagree": 0}, "on_each_pair's_order": {"agree": 6, "disagree": 0}}, "PBEsol against r²SCAN+rVV10": {"on_each_member's_sign": {"agree": 4, "disagree": 0}, "on_each_pair's_order": {"agree": 6, "disagree": 0}, "mean_difference": 0.0125, "mean_absolute_difference_as_percent_of_the_mean_size": 8.6, "mean_absolute_difference_in_changes_between_members_as_percent_of_their_mean_size": 9.3}, "LDA against r²SCAN+rVV10": {"on_each_member's_sign": {"agree": 4, "disagree": 0}, "on_each_pair's_order": {"agree": 6, "disagree": 0}, "mean_difference": 0.005, "mean_absolute_difference_as_percent_of_the_mean_size": 9.1, "mean_absolute_difference_in_changes_between_members_as_percent_of_their_mean_size": 10.0}, "RPBE against r²SCAN+rVV10": {"on_each_member's_sign": {"agree": 4, "disagree": 0}, "on_each_pair's_order": {"agree": 6, "disagree": 0}, "mean_difference": 0.015, "mean_absolute_difference_as_percent_of_the_mean_size": 5.7, "mean_absolute_difference_in_changes_between_members_as_percent_of_their_mean_size": 6.5}, "TASK against r²SCAN+rVV10": {"on_each_member's_sign": {"agree": 4, "disagree": 0}, "on_each_pair's_order": {"agree": 6, "disagree": 0}, "mean_difference": -0.02, "mean_absolute_difference_as_percent_of_the_mean_size": 12.6, "mean_absolute_difference_in_changes_between_members_as_percent_of_their_mean_size": 13.0}}}, {"quantity": "the energy polarised upwards less downwards, in J/m²", "methods_and_checks": ["Each is a shorted, periodic stack at 0 K, relaxed in r²SCAN+rVV10 in VASP from one domain, with interfaces that the learned potential PET-MAD proposed. The other methods are single points on that structure. The electrodes are strained onto the film, by amounts and in cells that can differ between members. An alloy is one ordered arrangement. A stack with an electrode of pure Fe, Co or Ni has collinear spin, and any other has no spin, even if it's magnetic. These energies have no measured values to be checked against. Faces of nearly the same energy can have very different barriers, and the search can miss a lower one. Between HfO₂, Hf₀.₅Zr₀.₅O₂ and ZrO₂ on one electrode, beyond the usual shift between those films, 30% of the barriers differed by over 0.25 eV (14% of their mean), and the worst by 2.5 eV, which can reverse the change on switching. So such a difference may come from the face that was found, and not from the film or electrode."], "members": [{"member": "Al(111)", "note": "Its cell has 28 Å², with an electrode strained by up to 1%. It has doubts on a distorted electrode.", "r²SCAN+rVV10": -0.14, "PBEsol": -0.23, "LDA": -0.26, "RPBE": -0.05}, {"member": "Mo(110)", "note": "Its cell has 83 Å², with an electrode strained by up to 4%. ", "r²SCAN+rVV10": -0.67, "PBEsol": -0.62, "LDA": -0.61, "RPBE": -0.65}, {"member": "Pt(111)", "note": "Its cell has 28 Å², with an electrode strained by up to 2%. ", "r²SCAN+rVV10": -0.09, "PBEsol": 0.04, "LDA": -0.03, "RPBE": 0.19}, {"member": "Ti-ended TiN(111)", "note": "Its cell has 28 Å², with an electrode strained by up to 6%. The film is reconstructed at the face that the polarisation points away from, which can move a barrier by several tenths of an eV. It has doubts on spin. ", "r²SCAN+rVV10": -0.52, "PBEsol": -0.42, "LDA": -0.39, "RPBE": -0.65}], "agreement": {"margin": 0.03, "all methods": {"on_each_member's_sign": {"agree": 3, "disagree": 1}, "on_each_pair's_order": {"agree": 5, "disagree": 0, "too_close_to_tell": 1}}, "PBEsol against r²SCAN+rVV10": {"on_each_member's_sign": {"agree": 3, "disagree": 1}, "on_each_pair's_order": {"agree": 6, "disagree": 0}, "mean_difference": 0.0475, "mean_absolute_difference_as_percent_of_the_mean_size": 26.1, "mean_absolute_difference_in_changes_between_members_as_percent_of_their_mean_size": 33.5}, "LDA against r²SCAN+rVV10": {"on_each_member's_sign": {"agree": 3, "disagree": 0, "too_close_to_tell": 1}, "on_each_pair's_order": {"agree": 6, "disagree": 0}, "mean_difference": 0.0325, "mean_absolute_difference_as_percent_of_the_mean_size": 26.1, "mean_absolute_difference_in_changes_between_members_as_percent_of_their_mean_size": 35.4}, "RPBE against r²SCAN+rVV10": {"on_each_member's_sign": {"agree": 3, "disagree": 1}, "on_each_pair's_order": {"agree": 5, "disagree": 0, "too_close_to_tell": 1}, "mean_difference": 0.065, "mean_absolute_difference_as_percent_of_the_mean_size": 36.6, "mean_absolute_difference_in_changes_between_members_as_percent_of_their_mean_size": 61.3}}}, {"quantity": "the energy of the change, with the film polarised upwards, in eV for each atom or OH added, removed or replaced, against the gases' molecules", "methods_and_checks": ["Each is a shorted, periodic stack at 0 K, relaxed in r²SCAN+rVV10 in VASP from one domain, with interfaces that the learned potential PET-MAD proposed. The other methods are single points on that structure. The electrodes are strained onto the film, by amounts and in cells that can differ between members. An alloy is one ordered arrangement. A stack with an electrode of pure Fe, Co or Ni has collinear spin, and any other has no spin, even if it's magnetic. These energies have no measured values to be checked against. Faces of nearly the same energy can have very different barriers, and the search can miss a lower one. Between HfO₂, Hf₀.₅Zr₀.₅O₂ and ZrO₂ on one electrode, beyond the usual shift between those films, 30% of the barriers differed by over 0.25 eV (14% of their mean), and the worst by 2.5 eV, which can reverse the change on switching. So such a difference may come from the face that was found, and not from the film or electrode."], "members": [{"member": "Al(111)", "note": "Its cell has 28 Å², with an electrode strained by up to 1%. It has doubts on a distorted electrode.", "r²SCAN+rVV10": -4.98, "PBEsol": -4.56, "LDA": -5.14, "RPBE": -3.94}, {"member": "Mo(110)", "note": "Its cell has 83 Å², with an electrode strained by up to 4%. ", "r²SCAN+rVV10": -4.62, "PBEsol": -4.3, "LDA": -4.77, "RPBE": -3.81}, {"member": "Pt(111)", "note": "Its cell has 28 Å², with an electrode strained by up to 2%. ", "r²SCAN+rVV10": -3.11, "PBEsol": -2.94, "LDA": -3.47, "RPBE": -2.17}, {"member": "Ti-ended TiN(111)", "note": "Its cell has 28 Å², with an electrode strained by up to 6%. The film is reconstructed at the face that the polarisation points away from, which can move a barrier by several tenths of an eV. It has doubts on spin. ", "r²SCAN+rVV10": -5.32, "PBEsol": -4.86, "LDA": -5.39, "RPBE": -4.37}], "agreement": {"margin": 0.05, "all methods": {"on_each_member's_sign": {"agree": 4, "disagree": 0}, "on_each_pair's_order": {"agree": 6, "disagree": 0}}, "PBEsol against r²SCAN+rVV10": {"on_each_member's_sign": {"agree": 4, "disagree": 0}, "on_each_pair's_order": {"agree": 6, "disagree": 0}, "mean_difference": 0.343, "mean_absolute_difference_as_percent_of_the_mean_size": 7.6, "mean_absolute_difference_in_changes_between_members_as_percent_of_their_mean_size": 13.9}, "LDA against r²SCAN+rVV10": {"on_each_member's_sign": {"agree": 4, "disagree": 0}, "on_each_pair's_order": {"agree": 6, "disagree": 0}, "mean_difference": -0.185, "mean_absolute_difference_as_percent_of_the_mean_size": 4.1, "mean_absolute_difference_in_changes_between_members_as_percent_of_their_mean_size": 12.6}, "RPBE against r²SCAN+rVV10": {"on_each_member's_sign": {"agree": 4, "disagree": 0}, "on_each_pair's_order": {"agree": 6, "disagree": 0}, "mean_difference": 0.935, "mean_absolute_difference_as_percent_of_the_mean_size": 20.7, "mean_absolute_difference_in_changes_between_members_as_percent_of_their_mean_size": 10.0}}}, {"quantity": "the energy of the change, with the film polarised downwards, in eV for each atom or OH added, removed or replaced, against the gases' molecules", "methods_and_checks": ["Each is a shorted, periodic stack at 0 K, relaxed in r²SCAN+rVV10 in VASP from one domain, with interfaces that the learned potential PET-MAD proposed. The other methods are single points on that structure. The electrodes are strained onto the film, by amounts and in cells that can differ between members. An alloy is one ordered arrangement. A stack with an electrode of pure Fe, Co or Ni has collinear spin, and any other has no spin, even if it's magnetic. These energies have no measured values to be checked against. Faces of nearly the same energy can have very different barriers, and the search can miss a lower one. Between HfO₂, Hf₀.₅Zr₀.₅O₂ and ZrO₂ on one electrode, beyond the usual shift between those films, 30% of the barriers differed by over 0.25 eV (14% of their mean), and the worst by 2.5 eV, which can reverse the change on switching. So such a difference may come from the face that was found, and not from the film or electrode."], "members": [{"member": "Al(111)", "note": "Its cell has 28 Å², with an electrode strained by up to 1%. It has doubts on a distorted electrode.", "r²SCAN+rVV10": -4.74, "PBEsol": -4.16, "LDA": -4.69, "RPBE": -3.86}, {"member": "Mo(110)", "note": "Its cell has 83 Å², with an electrode strained by up to 4%. ", "r²SCAN+rVV10": -3.46, "PBEsol": -3.23, "LDA": -3.71, "RPBE": -2.7}, {"member": "Pt(111)", "note": "Its cell has 28 Å², with an electrode strained by up to 2%. ", "r²SCAN+rVV10": -2.96, "PBEsol": -3.01, "LDA": -3.43, "RPBE": -2.49}, {"member": "Ti-ended TiN(111)", "note": "Its cell has 28 Å², with an electrode strained by up to 6%. The film is reconstructed at the face that the polarisation points away from, which can move a barrier by several tenths of an eV. It has doubts on spin. ", "r²SCAN+rVV10": -4.42, "PBEsol": -4.14, "LDA": -4.72, "RPBE": -3.25}], "agreement": {"margin": 0.05, "all methods": {"on_each_member's_sign": {"agree": 4, "disagree": 0}, "on_each_pair's_order": {"agree": 5, "disagree": 0, "too_close_to_tell": 1}}, "PBEsol against r²SCAN+rVV10": {"on_each_member's_sign": {"agree": 4, "disagree": 0}, "on_each_pair's_order": {"agree": 5, "disagree": 0, "too_close_to_tell": 1}, "mean_difference": 0.26, "mean_absolute_difference_as_percent_of_the_mean_size": 7.3, "mean_absolute_difference_in_changes_between_members_as_percent_of_their_mean_size": 30.8}, "LDA against r²SCAN+rVV10": {"on_each_member's_sign": {"agree": 4, "disagree": 0}, "on_each_pair's_order": {"agree": 5, "disagree": 0, "too_close_to_tell": 1}, "mean_difference": -0.243, "mean_absolute_difference_as_percent_of_the_mean_size": 6.9, "mean_absolute_difference_in_changes_between_members_as_percent_of_their_mean_size": 25.6}, "RPBE against r²SCAN+rVV10": {"on_each_member's_sign": {"agree": 4, "disagree": 0}, "on_each_pair's_order": {"agree": 6, "disagree": 0}, "mean_difference": 0.82, "mean_absolute_difference_as_percent_of_the_mean_size": 21.1, "mean_absolute_difference_in_changes_between_members_as_percent_of_their_mean_size": 35.2}}}]}